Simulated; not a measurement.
{"property": "core-level binding energies and their shifts (XPS)", "surface": "bare Ta(110)", "species": "PH3 (phosphine), after a reaction on the surface. It is split into P (bonded to the surface's Ta) and 3 × H (bonded to the surface's Ta). Within the adsorbate 3 P–H bonds opened.", "structure_from": "r²SCAN+rVV10 in our DFT code relaxed it, after a search with a learned potential. That search was for the whole adsorbate and met this product on the way, so other products may lie lower, and the barrier to it wasn't calculated. In that functional it lies at -5.70 eV from the clean slab and the free adsorbate.", "series": ["Core levels of the products of the adsorption of the hydrides of Si, P, S and Cl on bare Ta(110), changing the element", "Core levels of the products of the adsorption of the hydrides of group 15 on bare Ta(110), changing the element", "Core levels of the products of the adsorption of PH3 on the close-packed faces of bare metals, changing the metal"], "slab": "The slab was cut from the bulk crystal, with 4 atomic layers. The lowest 2 are held at the bulk's places. Here its cell has 64 Ta, P and 3 H in all, on 1.23 nm², which makes 0.81 of the added species per nm².", "definition": "A binding energy is the energy that takes one electron out of that atom's core shell, with the other electrons relaxed and the nuclei held, as in the main line of an X-ray photoelectron spectrum (XPS). It counts from the Fermi level. For a shift from a gas, the clean face's work function is added. A shift is this line less the other, so that a positive one is a higher binding energy. Its initial-state part is the change in the depth of the shell's Kohn–Sham level without a hole, and its final-state part is the rest, which is negative where the hole is better screened. Satellites, multiplets and vibrations are left out.", "method": "Plane-wave PAW DFT in VASP 6.6.1, in r²SCAN, RPBE and PBEsol, all on that one structure, with a cutoff of 450 eV, real-space projectors, Gaussian smearing of 0.15 eV, a shifted 3×3 mesh, and the Coulomb kernel cut off across the vacuum. The PAW files are Ta_pv, P_GW and H. Each energy is the difference of two self-consistent total energies, with and without the hole (ΔSCF). The hole is spherical and has no spin, and the rest of the core is frozen. The runs have no spin. The electron goes to the Fermi level. Our own classical correction, for a charge and its mirror image with the calculated dipole, takes out the repulsion of the hole's periodic images. Charges are Bader's, from critic2, and count the hole's own. They're only a rough guide to a shift, since a hole makes its atom's basin swell, and the border between two atoms of one element moves easily. So a species' gain of Bader electrons overstates what the hole draws from the slab, most of all where its atom is bonded to the surface. A bond here is a distance within about 0.4 Å of the sum of two covalent radii.", "scale": "The calculation gives only differences, so each functional is made to match one measured line of each element, which no shift depends on: P 2p3/2 at 137.04 eV in PH3 gas (our estimate from the 136.87 eV of Perry et al., 1974, on a later calibration); Ta 4f7/2 at 21.6 eV from the Fermi level in tantalum (as given by the X-Ray Data Booklet).", "known_errors": "Our lab check was on faces of metals, clean and with atoms or small molecules. r²SCAN missed 19 measured shifts of the substrate's own top atoms by 0.07 eV on average, or 20% of their mean size (RPBE by 0.06 eV and PBEsol by 0.06 eV), and by 0.1 at most, and had the right sign in 15 of the 15 of 0.2 eV or more. It missed 34 binding energies by 0.20 eV on average, or 0.05% (RPBE by 0.26 eV and PBEsol by 0.27 eV), and by 0.7 at most. In a change of those from one species or surface to another it missed by 0.29 eV, or 23% of the changes' mean size. That met our own marks. It had no case like this one, with such a species on this sort of substrate, so these values' errors may be larger. On the molecules by which we chose the PAW files, r²SCAN's shifts differed on average from those of all-electron PySCF, whose whole core relaxes, by 0.25 eV for P (7%; 6 molecules; 0.10 eV in the final-state part alone) and 0.19 eV for Ta (6%; 3 molecules; 0.07 eV in the final-state part alone). In tests on Al, Cu or Ru, a line moved by 0.02 eV on average and 0.07 at most with the holes twice as far apart, at the same coverage (6 holes, in PBEsol); by 0.01 eV on average and 0.02 at most with a finer k-mesh (6 holes, in PBEsol); by 0.04 eV on average and 0.14 at most with a cutoff of 600 eV and exact projectors (6 holes, in r²SCAN). At the top of a tall species the holes' distance moved one by 0.11 eV. No thicker slab of a metal was tested. No shift of a surface species from a free molecule was checked against measurements, and such a one also has the error of the face's vacuum level. The lines are for this coverage, and include the field of the species in the other cells. In three PBEsol tests outside metals, a quarter of the coverage moved a line by 0.14 to 0.37 eV, or 14 to 27% of the species' change to the vacuum level. A line also depends on its structure: bonds 0.02 Å shorter moved one molecule's Hf 4f by 0.22 eV.", "substrate": {"about": "Its own lines are of a hole in a supercell of 64 atoms of the bulk crystal, at the slab's calculated lattice. The scales' crystals have lattices of their own, so even a pure metal's line can differ a little from the one that sets its scale.", "binding_energy_eV": {"Ta 4f7/2": {"r²SCAN": 21.57, "RPBE": 21.57, "PBEsol": 21.57}}, "clean_face's_work_function_eV": {"r²SCAN": 4.89, "RPBE": 4.66, "PBEsol": 4.88}, "work_function_with_the_species_in_r²SCAN_eV": 4.89}, "lines": [{"line": "P 2p3/2", "atom": "P1", "which_is": "P, bonded to 4 Ta of the surface", "atoms_like_it_with_itself": 1, "bond_lengths_ang": {"surface Ta": [2.43, 2.43, 2.61, 2.93]}, "height_over_the_clean_face's_outermost_heavy_atom_ang": 1.7, "binding_energy_eV": {"r²SCAN": 127.55, "RPBE": 127.7, "PBEsol": 127.83}, "shifts": [{"from": "free PH3's P bonded to 3 H", "eV": {"r²SCAN": -4.6, "RPBE": -4.69, "PBEsol": -4.33}, "initial-state_part_in_r²SCAN_eV": -0.11, "final-state_part_in_r²SCAN_eV": -4.49}], "in_r²SCAN": {"bader_charge_without_and_with_the_hole_e": [-1.05, -1.05], "species'_gain_of_bader_electrons_with_the_hole": 1.0, "correction_for_the_hole's_images_already_included_eV": 0.0}}, {"line": "Ta 4f7/2", "atom": "Ta2", "which_is": "surface Ta bonded to 2 H and 10 Ta, and to P of the species", "atoms_like_it_with_itself": 1, "bond_lengths_ang": {"H": [2.05, 2.06], "Ta": "2.84 to 3.42", "species P": [2.93]}, "height_over_the_clean_face's_outermost_heavy_atom_ang": 0.2, "binding_energy_eV": {"r²SCAN": 22.42, "RPBE": 22.36, "PBEsol": 22.35}, "shifts": [{"from": "the substrate's own line", "eV": {"r²SCAN": 0.86, "RPBE": 0.8, "PBEsol": 0.78}, "initial-state_part_in_r²SCAN_eV": 0.97, "final-state_part_in_r²SCAN_eV": -0.11}], "in_r²SCAN": {"bader_charge_without_and_with_the_hole_e": [0.48, -0.2], "correction_for_the_hole's_images_already_included_eV": 0.0}}, {"line": "Ta 4f7/2", "atom": "Ta3", "which_is": "surface Ta bonded to H and 10 Ta", "atoms_like_it_with_itself": 4, "bond_lengths_ang": {"H": [1.95], "Ta": "2.77 to 3.30"}, "height_over_the_clean_face's_outermost_heavy_atom_ang": 0.0, "binding_energy_eV": {"r²SCAN": 21.88, "RPBE": 21.85, "PBEsol": 21.86}, "shifts": [{"from": "the substrate's own line", "eV": {"r²SCAN": 0.31, "RPBE": 0.29, "PBEsol": 0.29}, "initial-state_part_in_r²SCAN_eV": 0.4, "final-state_part_in_r²SCAN_eV": -0.09}], "in_r²SCAN": {"bader_charge_without_and_with_the_hole_e": [0.06, -0.64], "range_of_the_like_atoms'_initial-state_shifts_from_this_one_eV": [-0.04, 0.15], "correction_for_the_hole's_images_already_included_eV": 0.0}}, {"line": "Ta 4f7/2", "atom": "Ta4", "which_is": "surface Ta bonded to H and 10 Ta, and to P of the species", "atoms_like_it_with_itself": 2, "bond_lengths_ang": {"H": [2.05], "Ta": "2.78 to 3.55", "species P": [2.43]}, "height_over_the_clean_face's_outermost_heavy_atom_ang": 0.1, "binding_energy_eV": {"r²SCAN": 21.94, "RPBE": 21.91, "PBEsol": 21.9}, "shifts": [{"from": "the substrate's own line", "eV": {"r²SCAN": 0.37, "RPBE": 0.34, "PBEsol": 0.33}, "initial-state_part_in_r²SCAN_eV": 0.36, "final-state_part_in_r²SCAN_eV": 0.01}], "in_r²SCAN": {"bader_charge_without_and_with_the_hole_e": [0.38, -0.37], "correction_for_the_hole's_images_already_included_eV": 0.0}}, {"line": "Ta 4f7/2", "atom": "Ta5", "which_is": "surface Ta bonded to H and 10 Ta, and to P of the species", "atoms_like_it_with_itself": 1, "bond_lengths_ang": {"H": [2.06], "Ta": "2.86 to 3.31", "species P": [2.61]}, "height_over_the_clean_face's_outermost_heavy_atom_ang": 0.1, "binding_energy_eV": {"r²SCAN": 22.21, "RPBE": 22.15, "PBEsol": 22.14}, "shifts": [{"from": "the substrate's own line", "eV": {"r²SCAN": 0.64, "RPBE": 0.58, "PBEsol": 0.57}, "initial-state_part_in_r²SCAN_eV": 0.73, "final-state_part_in_r²SCAN_eV": -0.09}], "in_r²SCAN": {"bader_charge_without_and_with_the_hole_e": [0.44, -0.29], "correction_for_the_hole's_images_already_included_eV": 0.0}}], "agreement_of_the_functionals": {"shifts_whose_sign_they_agree_on": 5, "shifts_whose_sign_they_disagree_on": 0, "their_mean_span": "0.11 eV, or 8% of the shifts' mean size"}, "clean_face's_top_atoms'_binding_energies_in_r²SCAN_eV": ["Ta bonded to 10 Ta, 0.0 Å deep: 21.91", "Ta bonded to 14 Ta, 2.2 Å deep: 21.58"], "structure": {"about": "In Å, with z along the outward normal. The atoms with lines are numbered, and the rest of the species and the slab's nearest atoms follow.", "cell_ang": [[11.41, 0.0, 0.0], [-3.803, 10.757, 0.0], [0.0, 0.0, 19.0]], "atoms": ["P1 0.00 0.00 0.00", "Ta2 2.04 -1.45 -1.52", "Ta3 0.24 -4.22 -1.70", "Ta4 -0.81 -1.60 -1.64", "Ta5 -1.69 1.20 -1.58", "H 0.64 -2.64 -0.62", "H -1.31 2.97 -0.59", "H 2.70 0.27 -0.63", "Ta 1.26 1.28 -1.64", "Ta 1.17 -2.84 -3.92", "Ta -1.69 -2.86 -3.96", "Ta -0.74 -5.55 -3.96", "Ta 1.12 -6.88 -1.70", "Ta -3.63 -1.48 -1.70", "Ta -0.73 2.53 -3.92", "Ta -4.55 1.21 -1.68", "Ta -2.64 -0.16 -3.92", "Ta 0.22 -0.16 -3.91", "Ta 3.12 -4.19 -1.70", "Ta -2.65 -4.21 -1.71", "Ta 3.07 -0.17 -3.92", "Ta 4.99 -1.56 -1.70", "Ta 2.11 -5.54 -3.93", "Ta 0.17 3.90 -1.65", "Ta -1.71 -6.88 -1.70", "Ta -3.58 2.52 -3.93", "Ta 4.08 1.15 -1.71", "Ta 4.02 -2.86 -3.93"]}, "run_times": ["the ground state of a slab in VASP, in PBEsol and then RPBE and then r²SCAN (68 atoms): 1,253 s on 16 vCPUs (Intel Xeon).", "a core hole of a slab in VASP, in PBEsol and then RPBE and then r²SCAN, 5 runs (68 atoms): 1,809 to 3,156 s each on 16 vCPUs (AMD EPYC, Intel Xeon)."]}